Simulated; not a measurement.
{"formula": "BiGaTe", "space_group": "Cm", "property": "point defect", "of": {"defect": "Br on Te's site", "site": ["Te", "2a", 0.2502, 0, 0.6809]}, "method": {"name": "r²SCAN+rVV10 supercell at one k-point, searched from several starting structures in PBEsol, corrected for its size, and set against HSE06's band edges", "program": "VASP 6.6.1, with our DFT code for the band edges and the permittivity, and pydefect 0.10.1 for the correction"}, "notes": ["Charges from +1 to −1 were calculated, in a supercell of 48 atoms whose images lie 10.8 Å apart. There, at one mean-value k-point, away from Γ, VASP relaxed 13 defect structures with PBEsol, and then, with r²SCAN+rVV10, the best at each charge that the defect held. A relaxation stops, often at its first step in the second functional, once it is predicted to gain under 4 meV more in the first or 8 meV in the second, and that gain is counted. One that runs out of steps may have up to 50 meV left. The size correction (after Kumagai and Oba) uses a static permittivity of 9.5 to 13.8 by axis. Of two sites it is on the one that is lowest at a charge of +1, by 0.04 eV in PBEsol. Its other charges were started only there, and on another site its levels may differ.", "The remaining notes are on the crystal's structure and ground state.", "The ground state's two gaps alone don't show whether spin–orbit coupling has inverted the bands.", "Without spin–orbit coupling, the gap in r²SCAN+rVV10 of a compound of Pb, Bi or Po can be far wider than the real one, as it is in PbTe and Bi₂Te₃.", "With spin–orbit coupling a gap in r²SCAN+rVV10 is usually too narrow, unless the bands are inverted, so it needn't be nearer the real one than the gap without."], "caution": "Some of these results are doubtful; see the notes after them.", "structure": {"cell": {"a": 16.307, "b": 4.151, "c": 6.856, "beta": 115.49}, "sites": [["Bi", "2a", 0, 0, 0], ["Bi", "2a", 0.4931, 0, 0.678], ["Ga", "2a", 0.1836, 0, 0.2512], ["Ga", "2a", 0.674, 0, 0.7872], ["Te", "2a", 0.2502, 0, 0.6809], ["Te", "2a", 0.7798, 0, 0.2101]], "relaxed_in": "r²SCAN+rVV10", "starting_structure": "a calculated one from the Alexandria database"}, "values": {"host_band_gap_eV": 1.5, "stable_charges": [1, -1], "further_charges_may_be_stable": true, "transition_levels": [{"charges": "+1/-1", "above_valence_band_eV": null, "below_conduction_band_eV": null}], "formation_energy_with_fermi_level_at_valence_band_top_eV": {"+1": -0.06, "0": 1.25, "-1": null}, "formation_energy_with_fermi_level_in_mid_gap_eV": 0.69, "growth_for_these_energies": {"favours_the_defect": "most", "chemical_potentials_from_elements_at_0_K_eV": {"Br": -1.31, "Te": -0.83}, "in_equilibrium_with": ["the phases into which the crystal would decompose, in its place", "elemental Ga", "solid GaTe from the Materials Project", "solid Ga₃Te₃Br from the Materials Project"]}}, "ground_state": {"method": "r²SCAN+rVV10", "program": "our DFT code", "energy_above_hull_meV_per_atom": 52, "magnetic_order": "none"}, "notes_on_the_results": {"notes": ["Aligned by the mean electrostatic potential, HSE06's valence-band top lies 0.13 eV below r²SCAN+rVV10's, and its conduction-band bottom 0.20 eV above r²SCAN+rVV10's, whose gap is 1.16 eV with the supercell's settings. These values leave out spin–orbit coupling, which narrows the ground state's gap by 0.59 eV. Unless it is said below, a deep level stays put while those edges move, so its depth changes by that edge's shift.", "At a charge of +1, it has 3 Ga at 2.70 to 2.74 Å, where Te had 3 Ga at 2.67 Å, and lies 0.5 Å off the site. At a charge of −1, it has 2 Ga at 2.58 to 2.60 Å, where Te had 3 Ga at 2.67 Å (of which 1 Ga is now 3.35 Å away), and lies 0.6 Å off the site, and 3 Bi atoms have moved 0.8 to 0.9 Å off their sites.", "These energies put the crystal 52 meV per atom above its competing phases of other formulas, so it is taken as level with them, which narrows the chemical potentials' range or fixes them.", "At a charge of −1 the defect can capture a hole from the valence-band top, which frees 1.26 eV. Its luminescence isn't settled, since its level (0/−1) turns on whether one of its orbitals moves with a band edge, which is in doubt, so these numbers are only for information. The atoms then move, by 12.5 amu^½ Å in mass-weighted distance, and give 0.29 eV to phonons, so the emission peaks at 0.97 eV. By the forces that set off that motion, the phonons' mean energy is 9 meV, and so the Huang–Rhys factor is 34. That makes the band 0.12 eV wide at half its height in the cold, and 0.29 eV at 300 K. The two states' parabolas cross 0.82 eV up, which is the classical barrier to capture without light. Any error in HSE06's gap passes into these energies. This capture is at the level (0/−1), 1.26 eV above the valence-band top and 0.23 eV below the conduction-band bottom. That isn't among the levels above, since the state at a charge of 0 misses being stable by 0.02 eV where it comes nearest. In that state, with one unpaired electron and 59% of the atoms' spin on one Ga and one Bi, it has 2 Ga at 2.61 Å, where Te had 3 Ga at 2.67 Å (of which 1 Ga is now 3.19 Å away), and lies 0.3 Å off the site.", "These numbers aren't settled, and are only for information. With the Fermi level at the valence-band top, the formation energy came out at 2.52 eV at a charge of −1. Counted from the valence-band top, the runs put the level (+1/−1) at 1.29 eV.", "Br₂ is taken as no richer than at 1000 K and 1 bar, and all else is at 0 K. With the Fermi level less than 0.06 eV above the valence-band top its energy is below zero, so it would form until it had pushed the Fermi level back. No growth is in equilibrium with so unstable a crystal. Its own atoms' chemical potentials are on average 0.05 eV higher than those that are used, and one element's may be many times that, which would shift the formation energies, but not the levels.", "The energy at a charge of −1 and the levels beside it aren't settled, since they turn on whether one of its orbitals shifts with a band edge from r²SCAN to HSE06. Only the nearest neighbours are listed, so longer bonds may be left out."], "on_the_method": {"known_error": "Twenty donors' levels were 0.15 eV from measured ones on average, but the seven deeper than 0.1 eV were 0.4 off and the worst 1.4; formation energies were 0.5 eV off for Schottky and Frenkel pairs, nearly all in halides, and a like calculation of neutral oxygen vacancies was 0.8 eV off."}}, "run_times": {"this_property": ["Our DFT code, r²SCAN single point, 2 runs (6 atoms): 8 s (48 k-points) and 18 s (200 k-points) on 4 vCPUs (AMD EPYC).", "Our DFT code, r²SCAN single point with band energies, 5 runs (6 atoms): from 10 s (48 k-points, bands at 11 k-points) to 24 s (135 k-points, bands at 4 k-points) on 4 vCPUs, summing to 90 s.", "Our DFT code, HSE06 single point with band energies (6 atoms, 80 k-points, bands at 5 k-points): 3.4 min on 16 vCPUs (Intel Xeon).", "Our DFT code, r²SCAN DFPT Γ-point phonons, permittivity and Born charges with their ground state (6 atoms, 135 k-points, 525-point k-mesh for the density and further k-points of its own for the field's response): 2.6 min on 16 vCPUs (Intel Xeon).", "pydefect, finite-size charge corrections, 14 runs: 2 s each on 4 vCPUs (Intel Xeon), summing to 28 s.", "Its runs, timed or not, include those on the perfect crystal, and any on an element, but not those behind its hull of competing phases."]}}